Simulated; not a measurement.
{"formula": "Ca2GeS4", "space_group": "Pnma", "property": "Seebeck coefficient against doping and temperature", "of": {"carriers": "holes"}, "method": {"name": "Boltzmann equation at a constant relaxation time, on r²SCAN's bands with spin–orbit coupling and without rVV10", "program": "The DFT code and BoltzTraP2 26.3.1", "known_error": "In our only tests with gaps over 1 eV in r²SCAN, on three oxides and TiCoSb, whose gaps reach 2.2 eV, it fell short of all 14 measured coefficients, typically by a third. Our checks add no k-points between the lines that a note describes, so a value can occasionally be off by several times what they show, above all where many bands cross near an edge, as in a supercell."}, "notes": ["Each mass is that of one parabolic band with as many holes and the same conductivity or Seebeck coefficient.", "The values without an axis are for grains of all orientations side by side.", "While one sign of carrier conducts, the coefficient depends on how the relaxation time changes with energy, and not on its length. The second set of values has scattering in proportion to the density of states, which in doped crystals missed measurements by more, nearly always falling short, and sometimes had the wrong sign.", "The highest power factor is sought among the dopings of 10¹⁷ to 10²¹ per cm³ that give the coefficient the carriers' own sign, and leave the Fermi level within 0.5 eV of the gap.", "Doping only moves the Fermi level in the static crystal's bands, which is crude at 10²¹ per cm³. Phonon drag and polarons are left out, and whether the crystal can be so doped or so heated isn't calculated.", "The remaining notes are on the crystal's structure and ground state.", "The gap in r²SCAN+rVV10 is typically 20 to 30% too narrow, by our tests."], "caution": "The crystal's structure or ground state is in some doubt; see the notes after the results.", "values": {"net_doping_per_cm3": [1e+18, 1e+19, 1e+20, 1e+21], "seebeck_coefficient_microvolt_per_K": {"300 K": [669, 471, 275, 91], "600 K": [736, 538, 340, 146], "900 K": [777, 578, 380, 185]}, "seebeck_coefficient_with_scattering_by_density_of_states_microvolt_per_K": {"300 K": [611, 414, 228, 68], "600 K": [696, 498, 301, 108], "900 K": [738, 539, 341, 144]}, "seebeck_coefficient_by_axis_microvolt_per_K": {"a": {"300 K": [677, 479, 287, 107], "600 K": [756, 558, 360, 168], "900 K": [799, 601, 403, 208]}, "b": {"300 K": [674, 476, 279, 92], "600 K": [734, 535, 337, 140], "900 K": [766, 568, 369, 170]}, "c": {"300 K": [647, 449, 252, 70], "600 K": [726, 528, 330, 148], "900 K": [793, 595, 398, 212]}}, "conductivity_over_relaxation_time_1e18_per_ohm_m_s": {"300 K": [0.014, 0.14, 1.3, 11], "600 K": [0.01, 0.1, 1.0, 8.6], "900 K": [0.0073, 0.073, 0.72, 6.4]}, "conductivity_over_relaxation_time_by_axis_1e18_per_ohm_m_s": {"a": {"300 K": [0.0063, 0.063, 0.61, 5.9], "600 K": [0.0053, 0.053, 0.53, 4.8], "900 K": [0.0042, 0.042, 0.42, 3.9]}, "b": {"300 K": [0.027, 0.27, 2.6, 23], "600 K": [0.02, 0.2, 2.0, 17], "900 K": [0.014, 0.14, 1.4, 12]}, "c": {"300 K": [0.0078, 0.077, 0.74, 5.1], "600 K": [0.0049, 0.049, 0.48, 3.8], "900 K": [0.0036, 0.036, 0.36, 3.1]}}, "fermi_level_below_the_valence_band_top_eV": {"300 K": [-0.14, -0.08, -0.01, 0.08], "600 K": [-0.33, -0.21, -0.09, 0.05], "900 K": [-0.56, -0.38, -0.2, 0.0]}, "conductivity_mass_in_electron_masses": {"300 K": [2.1, 2.1, 2.1, 2.5], "600 K": [2.8, 2.8, 2.8, 3.3], "900 K": [3.8, 3.8, 3.9, 4.4]}, "seebeck_mass_in_electron_masses": {"300 K": [3.9, 3.9, 3.9, 3.2], "600 K": [3.3, 3.3, 3.2, 2.9], "900 K": [3.0, 3.0, 3.0, 2.8]}, "highest_power_factor_over_relaxation_time_1e10_W_per_m_K2_s": {"300 K": 13, "600 K": 20, "900 K": 22}, "doping_at_that_power_factor_per_cm3": {"300 K": 4e+20, "600 K": 6e+20, "900 K": 9e+20}, "seebeck_coefficient_at_that_power_factor_microvolt_per_K": {"300 K": 171, "600 K": 184, "900 K": 191}, "gap_of_these_bands_eV": 2.97}, "structure": {"cell": {"a": 13.603, "b": 8.171, "c": 6.305}, "sites": [["Ca", "4a", 0, 0, 0], ["Ca", "4c", 0.2268, 0.25, 0.4825], ["Ge", "4c", 0.4069, 0.25, 0.9074], ["S", "4c", 0.0582, 0.25, 0.7296], ["S", "4c", 0.4076, 0.25, 0.2554], ["S", "8d", 0.169, 0.5368, 0.2601]], "relaxed_in": "r²SCAN+rVV10", "starting_structure": "a calculated one from the Materials Project"}, "ground_state": {"method": "r²SCAN+rVV10", "program": "dft", "energy_above_hull_meV_per_atom": 0, "magnetic_order": "none"}, "notes_on_the_results": {"notes": ["The bands have a gap of 2.97 eV, against a gap of 2.99 eV without spin–orbit coupling.", "The sums count the calculated bands' states within 1.2 eV of the band edges, with BoltzTraP2's limit on the Fermi function's argument (fd._FD_XMAX) set to 60. For the second set, our script finds the mean squared velocity at each energy in bins of 0.005 meV, on up to eight randomly shifted k-meshes.", "BoltzTraP2 interpolated the bands from 441 k-points that symmetry leaves distinct, and misses further points near the edges by about 1 meV. The crystal's lattice planes lie up to 13.6 Å apart, so each k-point near a band edge was put on a line of 16 across the zone, at right angles to those planes. As a check, the sums were repeated with lines of half as many, and with a Fourier series that is smoother from one line to the next, each time with other random shifts. That changes the given tables of Seebeck coefficients and conductivities by 5% or less, with a coefficient's size taken as at least 86 μV/K and at most 500.", "The remaining notes are on the crystal's structure and ground state.", "Learned potentials relaxed some other structures of this formula and put them higher, and DFT didn't calculate them, so one may still be lower."]}, "run_times": {"this_property": ["r²SCAN single point (28 atoms, 18 k-points): 13 s on 4 vCPUs (AMD EPYC).", "r²SCAN single point (28 atoms, 60 k-points): 9 s on 16 vCPUs (AMD EPYC).", "r²SCAN single point with band energies, 3 runs (28 atoms, 18 k-points): from 13 s (bands at 24 k-points) to 29 s (bands at 81 k-points) on 16 vCPUs (AMD EPYC), summing to 68 s.", "r²SCAN+SOC single point with band energies, 3 runs (28 atoms, 18 k-points): from 35 s (bands at 18 k-points) to 98 s (bands at 74 k-points) on 16 vCPUs (AMD EPYC), summing to 3.3 min.", "r²SCAN+SOC single point with band energies, 2 runs (28 atoms, 18 k-points): 4.2 min (bands at 170 k-points) and 33 min (bands at 171 k-points) on 16 vCPUs (Intel Xeon).", "BoltzTraP2, band interpolation and Boltzmann transport, 3 runs (28 atoms, 28 bands): from 11 s (237 irreducible k-points) to 15 s (441 irreducible k-points) on 4 vCPUs (Intel Xeon), summing to 39 s.", "Together these used 11 vCPU-hours."]}}